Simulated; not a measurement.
{"formula": "Mg15In4Al", "space_group": "P4/mmm", "property": "Bader charges", "method": {"name": "r²SCAN, with Bader's analysis of the density", "program": "our DFT code", "known_error": "In our tests on over 100 crystals, our DFT code's and VASP's mean charges of an element differed by 0.01 e in the median, and by about 0.3 e at most, in perchlorates, where our DFT code's match a calculation with all the electrons."}, "notes": ["Sites are numbered by element in the order of the structure's list, and are given only where an element's atoms differ by 0.05 e or more.", "A Bader charge is not an oxidation state: in a salt it's usually smaller, and in an alloy it also counts how the atoms share the space.", "Our own script averages the atoms' charges, and gives any maximum of the density on a bond between two like atoms of a non-metal or metalloid to those atoms.", "Electrons between the atoms, as in an electride, count as an atom's unless the density has a maximum there."], "structure": {"cell": {"a": 4.44, "c": 22.216}, "sites": [["Mg", "1a", 0, 0, 0], ["Mg", "2e", 0, 0.5, 0.5], ["Mg", "2g", 0, 0, 0.1972], ["Mg", "2g", 0, 0, 0.3992], ["Mg", "4i", 0, 0.5, 0.0957], ["Mg", "4i", 0, 0.5, 0.2982], ["In", "2h", 0.5, 0.5, 0.1974], ["In", "2h", 0.5, 0.5, 0.3991], ["Al", "1c", 0.5, 0.5, 0]], "relaxed_in": "r²SCAN", "starting_structure": "a calculated one from the Alexandria database"}, "values": {"mean_charges_e": {"Mg": 1.15, "In": -3.36, "Al": -3.88}, "charges_of_unlike_sites_e": {"Mg1": 1.19, "Mg2": 1.14, "Mg3": 1.12, "Mg4": 1.15, "Mg5": 1.19, "Mg6": 1.14, "In1": -3.29, "In2": -3.42}, "mean_basin_volumes_Å3": {"Mg": 10.6, "In": 55.5, "Al": 56.9}}, "ground_state": {"method": "r²SCAN", "program": "our DFT code", "energy_above_hull_meV_per_atom": 7, "magnetic_order": "none"}, "run_times": {"this_property": ["Our DFT code, r²SCAN single point with Bader charges (20 atoms, 484 k-points): 32 s on 16 vCPUs (AMD EPYC)."]}}